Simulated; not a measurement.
{"material": "amorphous Sb₂₁Te₇₉", "family": "chalcogenide glasses", "design": {"Ge": 0, "As": 0, "Sb": 21, "Si": 0, "Ga": 0, "chalcogens": {"Te": 100}}, "nominal_atomic_percent": {"Sb": 21, "Te": 79.0}, "method": "One small cell of this glass, which a learned potential quenched from the melt. r²SCAN-D3 in the DFT code relaxed the atoms without spin, in a cell whose volume the potential had set, and HSE06 was run on the result. A gap lies between a cell's highest filled and lowest empty levels at Γ. The gap without tail states leaves about four orbitals per hundred atoms out of each band. The formation energy is from the elements' crystals, with no correction. The quench is many orders of magnitude faster than any real melt's, and the glass has no hydrogen or pores, so a deposited film may be denser or lighter. This composition may crystallise or unmix when it is really melted. In tests r²SCAN-D3 lowered the potential's resting cells by 20 to 75 meV/atom, so the potential's structures are approximate. No glass with Sb and without Ge was compared with measurements. In such selenides this potential has given Sb four Se at 2.72 Å, where measured Ge–Ga–Sb–Se glasses have three at 2.58 Å, so this network may be its artefact.", "check_against_measurements": "None of these values has been checked against measurements.", "atoms_in_the_cell": {"Sb": 16, "Te": 61}, "shows_crystalline_order": false, "formation_energy_ev_per_atom": 0.044, "r2scan_gap_ev": 0.328, "r2scan_gap_without_tail_states_ev": 0.81, "hse06_gap_ev": 0.444, "hse06_gap_without_tail_states_ev": 1.043, "relaxation": {"converged": true, "steps": 17, "energy_change_ev": -2.939, "largest_force_left_ev_per_angstrom": 0.023}, "structure_from_the_learned_potential": {"cubic_cell_side_angstrom": 13.863, "positions_angstrom": {"Sb": [[7.454, 5.637, 12.255], [10.507, 8.816, 13.58], [1.984, 11.042, 5.666], [8.69, 11.695, 7.968], [8.563, 10.709, 3.498], [0.335, 0.86, 5.998], [0.875, 2.663, 13.127], [1.548, 13.659, 2.454], [2.7, 11.368, 13.01], [5.064, 7.763, 4.815], [13.118, 2.389, 9.604], [4.015, 3.284, 1.635], [5.037, 1.256, 5.218], [4.184, 7.79, 11.174], [12.078, 8.468, 9.684], [7.744, 3.876, 3.313]], "Te": [[8.564, 11.231, 11.905], [0.454, 3.974, 7.424], [7.307, 1.458, 13.341], [1.975, 1.371, 10.179], [12.539, 10.049, 11.969], [10.114, 6.78, 11.473], [11.948, 5.59, 6.768], [12.558, 8.824, 3.413], [0.72, 12.496, 11.065], [6.583, 6.141, 9.519], [6.135, 3.288, 9.401], [4.178, 11.132, 10.213], [13.136, 1.802, 1.599], [1.637, 5.025, 1.082], [6.39, 11.393, 6.005], [6.795, 0.256, 8.687], [8.758, 2.733, 11.114], [5.097, 3.474, 12.586], [4.542, 9.499, 7.135], [0.211, 6.507, 10.355], [12.6, 4.652, 12.219], [12.557, 7.332, 1.083], [10.456, 9.927, 6.296], [0.546, 11.413, 1.08], [3.07, 0.672, 0.157], [10.388, 12.647, 10.258], [2.565, 8.267, 3.534], [9.416, 4.893, 0.955], [2.542, 13.37, 7.218], [4.591, 10.054, 1.896], [12.706, 0.364, 12.282], [8.649, 7.871, 6.807], [11.29, 2.916, 5.022], [9.418, 13.258, 0.43], [6.27, 1.403, 2.583], [8.637, 13.445, 4.897], [12.404, 0.109, 8.082], [13.574, 4.194, 3.106], [5.665, 5.533, 2.385], [0.316, 6.958, 4.945], [1.987, 8.631, 12.786], [9.342, 2.125, 6.973], [10.986, 11.166, 1.944], [10.235, 4.155, 8.783], [7.976, 9.511, 9.651], [6.397, 3.798, 6.099], [3.945, 12.256, 3.642], [8.313, 7.914, 2.335], [10.344, 0.982, 3.11], [9.481, 6.476, 4.434], [6.094, 7.95, 13.287], [2.755, 2.553, 4.231], [13.389, 12.27, 4.697], [4.186, 5.589, 6.403], [2.162, 7.75, 8.356], [0.471, 9.926, 8.223], [3.231, 3.289, 8.422], [5.378, 13.485, 10.976], [10.646, 2.714, 13.449], [7.018, 11.637, 1.266], [2.957, 5.168, 11.688]]}}, "structure_relaxed_by_dft": {"cubic_cell_side_angstrom": 13.863, "positions_angstrom": {"Sb": [[7.467, 5.799, 12.026], [10.394, 8.673, 13.45], [1.743, 10.954, 5.82], [8.524, 11.572, 7.684], [8.859, 10.587, 3.539], [13.812, 0.75, 5.938], [0.761, 2.914, 13.22], [1.491, 13.856, 2.587], [2.652, 11.536, 13.299], [5.508, 7.713, 4.96], [13.167, 2.294, 9.752], [4.096, 3.385, 1.857], [5.379, 1.317, 5.156], [4.09, 7.996, 11.221], [12.343, 8.222, 9.682], [7.938, 3.791, 3.248]], "Te": [[8.453, 10.968, 11.694], [0.342, 3.918, 7.156], [7.042, 0.815, 13.064], [2.137, 1.564, 10.175], [12.609, 9.949, 12.052], [9.949, 7.228, 10.769], [11.942, 5.613, 7.236], [12.742, 8.59, 3.271], [1.144, 12.61, 11.049], [6.293, 6.325, 9.445], [5.871, 3.479, 9.317], [3.503, 11.382, 9.823], [13.05, 2.178, 1.62], [1.7, 5.259, 1.24], [6.5, 11.318, 5.73], [6.616, 0.252, 8.507], [8.763, 2.135, 11.287], [5.259, 3.772, 12.525], [4.607, 9.505, 7.077], [0.353, 6.232, 10.497], [12.47, 4.877, 12.234], [12.616, 7.078, 0.817], [10.491, 9.725, 6.473], [0.494, 11.599, 1.21], [2.93, 0.875, 0.324], [10.838, 11.69, 10.572], [3.155, 8.177, 3.421], [9.394, 4.782, 0.923], [2.479, 13.46, 6.923], [4.322, 10.264, 2.016], [12.823, 0.69, 12.192], [8.896, 7.461, 6.729], [11.232, 2.724, 5.063], [9.29, 13.072, 0.452], [6.327, 1.46, 2.417], [8.545, 13.516, 4.806], [12.394, 0.071, 8.251], [13.806, 4.406, 3.324], [5.86, 5.577, 2.597], [0.089, 6.925, 5.081], [1.953, 8.804, 12.979], [9.296, 2.089, 7.002], [11.029, 10.968, 1.619], [10.145, 4.061, 8.908], [7.019, 9.92, 9.482], [6.551, 3.862, 6.211], [3.693, 12.323, 3.858], [8.411, 7.938, 2.387], [10.186, 1.01, 2.947], [9.7, 6.364, 4.289], [6.225, 8.033, 13.169], [2.959, 2.577, 4.343], [13.059, 12.038, 4.938], [4.126, 5.554, 6.126], [2.566, 7.548, 8.129], [1.114, 9.927, 8.732], [3.016, 3.787, 8.579], [5.034, 13.841, 10.679], [10.531, 2.517, 13.525], [7.103, 11.478, 1.365], [3.086, 5.407, 12.153]]}}, "run_times": ["a learned potential's quench at 0.5 K/ps in LAMMPS, 4 melts to a run, 4 runs (400 atoms): 5,359 to 6,259 s each on 4 vCPUs (AMD EPYC).", "a learned potential's quench of 6 small cells in LAMMPS (78 atoms): 231 s on 4 vCPUs (AMD EPYC).", "r²SCAN-D3 relaxation, 6 runs (77 to 83 atoms): 298 to 562 s each on 16 vCPUs (AMD EPYC, Intel Xeon).", "r²SCAN-D3 single point, 6 runs (77 to 83 atoms): 10 to 43 s each on 16 vCPUs (AMD EPYC, Intel Xeon).", "HSE06 single point, 6 runs (77 to 83 atoms): 60 to 78 s each on 16 vCPUs (Intel Xeon)."]}